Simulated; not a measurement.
{"formula": "Li3AlH6", "space_group": "R-3", "property": "Seebeck coefficient against doping and temperature", "of": {"carriers": "holes"}, "method": {"name": "Boltzmann equation at a constant relaxation time, on HSE06's bands with spin–orbit coupling, as our own script fitted them to its levels and r²SCAN's", "program": "The DFT code and BoltzTraP2 26.3.1", "known_error": "In our only tests with gaps over 1 eV in r²SCAN, on three oxides and TiCoSb, whose gaps reach 2.2 eV, it fell short of all 14 measured coefficients, typically by a third."}, "notes": ["BoltzTraP2 interpolated the bands from 551 k-points that symmetry leaves distinct, and misses further points near the edges by about 2 meV.", "Each mass is that of one parabolic band with as many holes and the same conductivity or Seebeck coefficient.", "The values without an axis are for grains of all orientations side by side.", "While one sign of carrier conducts, the coefficient depends on how the relaxation time changes with energy, and not on its length. The second set of values has scattering in proportion to the density of states, which in doped crystals missed measurements by more, nearly always falling short, and sometimes had the wrong sign.", "Doping only moves the Fermi level in the static crystal's bands, which is crude at 10²¹ per cm³. Phonon drag and polarons are left out, and whether the crystal can be so doped or so heated isn't calculated.", "The remaining notes are on the crystal's structure and ground state.", "The gap in r²SCAN is typically 20 to 30% too narrow, by our tests."], "caution": "Some of these results are doubtful; see the notes after them.", "values": {"net_doping_per_cm3": [1e+18, 1e+19, 1e+20, 1e+21], "seebeck_coefficient_microvolt_per_K": {"300 K": [661, 463, 267, 95], "600 K": [740, 541, 344, 155], "900 K": [783, 585, 387, 193]}, "seebeck_coefficient_with_scattering_by_density_of_states_microvolt_per_K": {"300 K": [627, 429, 236, 74], "600 K": [708, 510, 313, 130], "900 K": [753, 555, 358, 167]}, "seebeck_coefficient_by_axis_microvolt_per_K": {"a": {"300 K": [661, 463, 267, 99], "600 K": [743, 545, 348, 159], "900 K": [787, 589, 391, 197]}, "c": {"300 K": [661, 463, 266, 86], "600 K": [731, 533, 335, 145], "900 K": [774, 576, 378, 185]}}, "conductivity_over_relaxation_time_1e18_per_ohm_m_s": {"300 K": [0.022, 0.22, 2.2, 22], "600 K": [0.022, 0.22, 2.2, 22], "900 K": [0.022, 0.22, 2.2, 21]}, "conductivity_over_relaxation_time_by_axis_1e18_per_ohm_m_s": {"a": {"300 K": [0.023, 0.23, 2.3, 23], "600 K": [0.023, 0.23, 2.3, 23], "900 K": [0.023, 0.23, 2.3, 23]}, "c": {"300 K": [0.022, 0.22, 2.2, 21], "600 K": [0.021, 0.21, 2.1, 20], "900 K": [0.019, 0.19, 1.9, 18]}}, "fermi_level_below_the_valence_band_top_eV": {"300 K": [-0.14, -0.08, -0.01, 0.09], "600 K": [-0.32, -0.2, -0.08, 0.07], "900 K": [-0.53, -0.35, -0.17, 0.04]}, "conductivity_mass_in_electron_masses": {"300 K": [1.3, 1.3, 1.3, 1.3], "600 K": [1.3, 1.3, 1.3, 1.3], "900 K": [1.3, 1.3, 1.3, 1.3]}, "seebeck_mass_in_electron_masses": {"300 K": [3.7, 3.7, 3.6, 3.4], "600 K": [3.4, 3.4, 3.4, 3.2], "900 K": [3.1, 3.1, 3.1, 3.0]}, "highest_power_factor_over_relaxation_time_1e10_W_per_m_K2_s": {"300 K": 22, "600 K": 53, "900 K": 80}, "doping_at_that_power_factor_per_cm3": {"300 K": 5e+20, "600 K": 1e+21, "900 K": 1e+21}, "seebeck_coefficient_at_that_power_factor_microvolt_per_K": {"300 K": 143, "600 K": 155, "900 K": 193}, "gap_of_these_bands_eV": 4.68}, "structure": {"cell": {"a": 7.984, "c": 9.411}, "sites": [["Li", "18f", 0.0431, 0.2685, 0.2078], ["Al", "3a", 0, 0, 0], ["Al", "3b", 0, 0, 0.5], ["H", "18f", 0.0227, 0.1828, 0.8883], ["H", "18f", 0.027, 0.195, 0.4003]], "relaxed_in": "r²SCAN", "starting_structure": "a measured one, of the deuterated compound, from the Crystallography Open Database"}, "ground_state": {"method": "r²SCAN", "program": "dft", "energy_above_hull_meV_per_atom": 0, "magnetic_order": "none"}, "notes_on_the_results": {"notes": ["The bands are r²SCAN's, corrected by a fit to HSE06's own levels at 56 k-points. Near the edges the fit misses a point that is left out of it by about 1 meV, on average.", "The bands have a gap of 4.68 eV, against a gap of 4.20 eV in r²SCAN with spin–orbit coupling.", "Within 0.3 eV of their top, the valence bands have maxima at a point near k = (0.15, 0.82, 0.38) (6 valleys) and at the zone-boundary point k = (0, 1, 0.5) (one valley, shared by 2 bands, 0.16 eV lower). Here k is in the reciprocal axes of the conventional cell. Valleys with a barrier of under 15 meV between them count as one.", "The highest power factor is sought among the dopings of 10¹⁷ to 10²¹ per cm³ that give the coefficient the carriers' own sign, and leave the Fermi level within 0.5 eV of the gap. At 600 and 900 K it is still rising at one of those limits."]}, "run_times": {"this_property": ["r²SCAN+SOC single point with band energies, 5 runs (20 atoms, 54 k-points): from 5 s (bands at 8 k-points) to 15 s (bands at 285 k-points) on 16 vCPUs (AMD EPYC), summing to 47 s.", "Gaussian-process model of a hybrid's correction to the bands, 3 runs: 2 s each on 4 vCPUs (AMD EPYC), summing to 6 s.", "HSE06+SOC single point with band energies, 2 runs (20 atoms, 32 k-points, light settings): 35 s (bands at 20 k-points) and 74 s (bands at 28 k-points) on 16 vCPUs (AMD EPYC).", "BoltzTraP2, band interpolation and Boltzmann transport (20 atoms, 8 bands, 551 irreducible k-points): 5 s on 4 vCPUs (AMD EPYC).", "BoltzTraP2, band interpolation and search for valleys (20 atoms, 8 bands, 551 irreducible k-points): 4 s on 4 vCPUs (AMD EPYC).", "Together these used 43 vCPU-minutes."]}}